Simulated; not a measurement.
{"formula": "TiFeIr6", "space_group": "P4/mmm", "property": "magnetic moments under pressure", "method": {"name": "r²SCAN, from cells of slightly less and more volume with the shape and atoms relaxed, at 0 K", "program": "dft", "known_error": "In our tests of r²SCAN on three strongly magnetic metals, the net moment's fall with pressure was within 12% of the measured one in two of them, but three times too small in YFe₂, and in 29 crystals whose d ln m/d ln V was 1 or more, another meta-GGA found no magnetic order in half, and typically differed by a factor of two in the rest."}, "notes": ["The values leave out spin–orbit coupling.", "The remaining notes are on the crystal's structure and ground state.", "r²SCAN puts the magnetic metals Cr, Fe and Co too low in energy beside many of their compounds, so one that has been made can seem unstable, most of all where that element is among its competing phases.", "r²SCAN can give a metal moments that are too large, or that the real one lacks, and can choose the wrong order."], "values": {"log_moment_slope_with_log_volume": 0.71, "hydrostatic_bulk_modulus_GPa": 313}, "structure": {"cell": {"a": 5.422, "c": 3.825}, "sites": [["Ti", "1a", 0, 0, 0], ["Fe", "1c", 0.5, 0.5, 0], ["Ir", "2f", 0, 0.5, 0], ["Ir", "4k", 0.254, 0.254, 0.5]], "relaxed_in": "r²SCAN", "starting_structure": "a calculated one from the Alexandria database"}, "ground_state": {"method": "r²SCAN", "program": "dft", "energy_above_hull_meV_per_atom": 19, "magnetic_order": "antiferromagnetic"}, "notes_on_the_results": {"notes": ["With 2% less and more volume (steps of 0.02 in ln V), and the shape and atoms relaxed, in the same magnetic order, the pressure changes by +6.56 and −5.96 GPa, which is a bulk modulus of 313 GPa. Each 1% of volume changes a by 0.34% and c by 0.31%.", "The integral of the spin density's size, which is 0.53 μB per atom, changes by −1.44% when squeezed and by +1.38% when stretched, so d ln m/d ln V is 0.71."]}, "run_times": {"this_property": ["r²SCAN relaxation in a fixed cell, 6 runs (16 atoms, 420 k-points, spin-polarised): from 38 s (1 step) to 78 s (3 steps) on 16 vCPUs (AMD EPYC), summing to 6.0 min."]}}